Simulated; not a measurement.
{"formula": "Ag2Ga3", "space_group": "P-3m1", "property": "relaxed structure and formation energy", "method": {"name": "r²SCAN", "program": "dft", "known_error": "On alloys and other crystals with few anions or none in our tests, it missed measured formation enthalpies by 0.05 eV per atom and volumes by 1.5% on average. Its competing phases and elements may have used any of our builds. Put on one zero, their energies agreed within 0.13 meV per atom in nine of ten, but about one magnetic run in fifty ended in another state."}, "notes": ["A learned potential took the relaxation's first steps, and DFT finished it. No distortion of lower symmetry was looked for, except any that an order of spins or orbitals brings, so the crystal may be unstable against one.", "The hull is built from a list of measured and predicted phases of these elements, in the same method. Most of those were relaxed by a learned potential and then loosely by DFT, which in a few left the potential's cell as it was.", "In our tests the cohesive energies of 22 transition metals missed by 0.4 eV per atom on average, and a compound carries its elements' errors in proportion.", "The states at the Fermi level are averaged over about 0.1 eV.", "A label such as Ga1 counts that element's sites, in the structure's order.", "The formation energy is relative to fcc Ag and α-Ga.", "Our list of phases has no other structure of this formula, so none was compared."], "caution": "Some of these results are doubtful; see the notes after them.", "structure": {"cell": {"a": 4.391, "c": 5.608}, "sites": [["Ag", "2d", "1/3", "2/3", 0.1667], ["Ga", "1a", 0, 0, 0], ["Ga", "2d", "1/3", "2/3", 0.6384]], "relaxed_in": "r²SCAN", "before_relaxation": {"source": "a guess, made by putting other elements into a known structure and scaling its cell", "space_group": "P-3m1", "cell": {"a": 4.448, "c": 5.628}, "sites": [["Ag", "2d", "1/3", "2/3", 0.1637], ["Ga", "1a", 0, 0, 0], ["Ga", "2d", "1/3", "2/3", 0.6468]]}}, "values": {"formation_energy_eV_per_atom": 0.123, "energy_above_hull_meV_per_atom": 130, "cohesive_energy_eV_per_atom": 2.73, "band_gap_eV": 0.0, "states_at_fermi_level_per_eV_per_atom": 0.33, "unenhanced_sommerfeld_coefficient_mJ_per_K2_per_mol_of_atoms": 0.79, "density_g_per_cm3": 7.53, "volume_Å3_per_atom": 18.73, "magnetic_order": "none", "dimensions_of_bonding": 3, "is_polar": false, "nearest_neighbours_Å": {"Ag–Ga": 2.65}, "neighbours": {"Ag": "8 Ga at 2.65 to 2.96 Å and 3 Ag at 3.15 Å", "Ga1": "6 Ag at 2.70 Å and 6 Ga at 3.25 Å", "Ga2": "5 Ag (1 at 2.65, 3 at 2.76 and 1 at 2.96 Å) and 6 Ga (3 at 2.97 and 3 at 3.25 Å)"}, "lowest_mixture_of_other_formulas": [{"formula": "Ag3Ga", "space_group": "R3", "share_of_atoms": 0.533, "formation_energy_eV_per_atom": -0.014, "structure_is_by_analogy": true}, {"formula": "Ga", "share_of_atoms": 0.467}], "energy_above_that_mixture_meV_per_atom": 130}, "notes_on_the_results": {"notes": ["In a separate calculation of its elastic constants at 0 K, a strain lowered the structure's energy, so it came out mechanically unstable. These values are for it undistorted.", "No lower state came from starting with parallel spins."]}, "run_times": {"relaxation_and_ground_state": ["The learned potential PET-MAD, first guess at the structure, which DFT may not use (5 atoms): 14 s on 4 vCPUs (AMD EPYC).", "r²SCAN single point, 5 runs (5 atoms): from 5 s (448 k-points, light settings) to 11 s (448 k-points, spin-polarised, light settings) on 4 vCPUs (AMD EPYC), summing to 42 s.", "r²SCAN relaxation (5 atoms, 525 k-points, 6 steps): 13 s on 4 vCPUs (AMD EPYC).", "r²SCAN relaxation (5 atoms, 972 k-points, 8 steps): 14 s on 16 vCPUs (AMD EPYC).", "r²SCAN single point with band energies (5 atoms, 525 k-points, bands at 231 k-points): 12 s on 4 vCPUs (AMD EPYC).", "Together these used 9.1 vCPU-minutes."]}}